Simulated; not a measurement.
{"formula": "CuGa0.75Fe0.25S2", "space_group": "I-42d", "property": "random alloy", "of": {"alloy": "CuGa1-xFexS2", "x": 0.25}, "method": {"name": "r²SCAN on a special quasirandom cell of 64 atoms, at 0 K and without the entropy of mixing; the gap is HSE06's without spin–orbit coupling, from that cell's highest filled level to its lowest empty one", "program": "The DFT code, and icet 4.0 for the arrangement", "known_error": "In our tests on 44 magnetic insulators of 3d metals, HSE06 missed the measured gap, mostly an edge of absorption, by 0.7 eV on average, and was usually too wide."}, "notes": ["Those differ slightly, which adds to the error of any difference between the runs, and can by itself fail a check.", "The gap is that of one small arrangement, whose outermost levels may lie on a few atoms, so it can differ in a larger cell.", "Without a U, r²SCAN's gap in a compound with moments on an open d shell can be several times too narrow, or missing.", "HSE06 can hold up the moments of an open d shell, and open a false gap in a compound that is really a metal, or make a real gap far too wide.", "r²SCAN can choose the wrong magnetic order for an end member, or give one to a crystal that really has none.", "The cell holds only 4 Fe atoms, so it is a rough stand-in for a random alloy.", "The distances are means over each shared site's 4 nearest atoms.", "Our list of phases has no other structure of this formula, so none was compared."], "structure": {"cell": {"a": 5.305, "c": 10.515}, "sites": [["Cu", "4a", 0, 0, 0], [{"Ga": 0.75, "Fe": 0.25}, "4b", 0, 0, 0.5], ["S", "8d", 0.2505, 0.25, 0.125]], "relaxed_in": "r²SCAN", "starting_structure": "one between the relaxed CuGaS2 and CuFeS2, both begun in the structure of CuGaS2, which is a measured one from the Crystallography Open Database"}, "values": {"band_gap_eV": 1.6, "mixing_energy_meV_per_atom": 5.3, "interaction_parameter_eV_per_shared_site": 0.114, "formation_energy_eV_per_atom": -0.664, "net_spin_moment_μB_per_atom": 0.0, "mean_sizes_of_spin_moments_in_atomic_spheres_μB": {"Fe": 3.44}, "density_g_per_cm3": 4.35, "volume_Å3_per_atom": 18.5, "volume_above_vegards_law_percent": 0.3, "mean_nearest_neighbour_distances_Å": {"Ga–S": 2.29, "Fe–S": 2.28}}, "ground_state": {"method": "r²SCAN", "program": "dft", "energy_above_hull_meV_per_atom": 5}, "notes_on_the_results": {"notes": ["The cell's spins were started in the antiferromagnetic order that was found for CuFeS2. No other start was tried, so a lower state may exist, and a real alloy's spins may be disordered. The mixing energy is taken from each end member's own lowest state, which for CuGaS2 has no moments.", "The search for the arrangement kept half of the Fe atoms on the sites of each direction of spin, as a random alloy has them on average.", "The structure is the supercell's average, in CuGaS2's symmetry, and the atoms lie up to 0.05 Å from its sites. A learned potential took the relaxation's first steps, and DFT finished it.", "The formation energy is relative to fcc Cu, ferromagnetic bcc Fe, α-Ga and orthorhombic S₈."]}, "run_times": {"this_property": ["r²SCAN single point, 14 runs (8 atoms): from 7 s (75 k-points, spin-polarised) to 46 s (245 k-points, spin-polarised) on 4 vCPUs, summing to 4.0 min.", "r²SCAN single point, 5 runs (spin-polarised): from 13 s (16 atoms, 128 k-points, light settings) to 2.9 min (64 atoms, 36 k-points) on 16 vCPUs, summing to 4.2 min.", "r²SCAN relaxation (8 atoms, 75 k-points, 4 steps): 6 s on 4 vCPUs (AMD EPYC 9R45).", "r²SCAN relaxation, 5 runs (spin-polarised): from 11 s (8 atoms, 245 k-points, 5 steps) to 5.2 min (64 atoms, 16 k-points, 4 steps) on 16 vCPUs, summing to 6.2 min.", "r²SCAN single point with band energies, 2 runs (8 atoms, 75 k-points): 4 s (bands at 3 k-points) and 11 s (bands at 61 k-points) on 4 vCPUs (AMD EPYC).", "r²SCAN single point with band energies, 4 runs (spin-polarised): from 16 s (8 atoms, 245 k-points, bands at 15 k-points) to 24 min (64 atoms, 36 k-points, bands at 79 k-points) on 16 vCPUs, summing to 39 min.", "The learned potential PET-OMat, first guess at the structure, which DFT may not use (8 atoms): 10 s on 4 vCPUs (AMD EPYC).", "r²SCAN single point (8 atoms, 75 k-points, spin-polarised): 19 s on 4 vCPUs (AMD EPYC).", "The learned potential PET-OMat, relaxations of the shaken end members, with the choice of their supercell (64 atoms): 19 s on 4 vCPUs (Intel Xeon).", "icet and the learned potential PET-OMat, search for a special quasirandom structure, and its relaxation to start DFT from, 2 runs (64 atoms): 19 to 26 s each on 4 vCPUs.", "HSE06 single point with band energies (64 atoms, 4 k-points, bands at 2 k-points, spin-polarised): 3.7 min on 32 vCPUs (Intel Xeon).", "Together these used 15 vCPU-hours.", "Its runs, timed or not, include those on its pure end members."]}}